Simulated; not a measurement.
{"formula": "BaSrInNbO6", "space_group": "F-43m", "property": "Bader charges", "method": {"name": "r²SCAN, with Bader's analysis of the density", "program": "our DFT code", "known_error": "In our tests on over 100 crystals, our DFT code's and VASP's mean charges of an element differed by 0.01 e in the median, and by about 0.3 e at most, in perchlorates, where our DFT code's match a calculation with all the electrons."}, "notes": ["A Bader charge is not an oxidation state: in a salt it's usually smaller, and in an alloy it also counts how the atoms share the space.", "Our own script averages the atoms' charges, and gives any maximum of the density on a bond between two like atoms of a non-metal or metalloid to those atoms.", "The remaining notes are on the crystal's structure and ground state.", "In a wide-gap oxide of Ti, V, Nb, Ta, Mo or W, the gap in r²SCAN is typically 0 to 15% below the measured edge of absorption, by our tests."], "values": {"mean_charges_e": {"Ba": 1.59, "Sr": 1.66, "In": 1.99, "Nb": 2.86, "O": -1.35}, "mean_basin_volumes_Å3": {"Ba": 21.7, "Sr": 17.4, "In": 10.8, "Nb": 8.6, "O": 13.6}}, "structure": {"cell": {"a": 8.243}, "sites": [["Ba", "4a", 0, 0, 0], ["Sr", "4b", 0.5, 0.5, 0.5], ["In", "4c", 0.25, 0.25, 0.25], ["Nb", "4d", 0.75, 0.75, 0.75], ["O", "24g", 0.5096, 0.25, 0.25]], "relaxed_in": "r²SCAN", "starting_structure": "a calculated one from the Materials Project"}, "ground_state": {"method": "r²SCAN", "program": "our DFT code", "energy_above_hull_meV_per_atom": 23, "magnetic_order": "none"}, "run_times": {"this_property": ["Our DFT code, r²SCAN single point with Bader charges (10 atoms, 7×7×7 k-mesh): 10 s on 4 vCPUs (AMD EPYC)."]}}